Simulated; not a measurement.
{"formula": "Pd6Sb2P", "space_group": "P-62m", "property": "Mössbauer parameters", "of": {"nucleus": "121Sb"}, "method": {"name": "r²SCAN", "program": "dft", "known_error": "In our tests its isomer shifts missed 16 measured ones by 0.5 mm/s on average, and its quadrupole couplings missed 83 measured ones of various elements, three of them Sb's, by 10% in the median."}, "notes": ["The parameters are for atoms at rest. Velocities are for the γ ray of 37.13 keV. The coupling is eQVzz, for the ground level's tabulated quadrupole moment Q of −543 mb (Stone, IAEA, INDC(NDS)-0833, 2021).", "The isomer shift is against InSb, from the density at the nucleus by a straight line that is fitted to the measured shifts of 16 sites. In our tests that line put InSb itself at +0.47 mm/s, and not at zero. How well it ranks similar crystals hasn't been tested.", "Spin–orbit coupling is left out, which can move the gradients at and beside Sb. In our tests it moved some heavy elements' by next to nothing, and Bi's in Bi₂Se₃ by over half."], "structure": {"cell": {"a": 6.888, "c": 3.633}, "sites": [["Pd", "3f", 0.2429, 0, 0], ["Pd", "3g", 0.621, 0, 0.5], ["Sb", "2c", "1/3", "2/3", 0], ["P", "1b", 0, 0, 0.5]], "relaxed_in": "r²SCAN", "starting_structure": "a calculated one from the Alexandria database"}, "values": {"sites": {"Sb": {"isomer_shift_mm_per_s": 0.45, "quadrupole_coupling_mm_per_s": -4.12, "Vzz_1e21_V_per_m2": 9.4, "asymmetry": 0, "Vzz_axis": "along c"}}}, "ground_state": {"method": "r²SCAN", "program": "dft", "energy_above_hull_meV_per_atom": 56, "magnetic_order": "none"}, "notes_on_the_results": {"notes": ["By Löwdin's projections, Sb's valence shell holds 1.62 s and 3.39 p electrons, of which the p orbital along the axis of Vzz holds 1.08 electrons, and the two across it 1.15 each on average. These counts move charge from anions to cations, so they compare only between sites with like neighbours, and to about 0.03 electron. In our tests an imbalance of under 0.2 electron followed the gradient poorly. In a few test crystals an s electron was worth about −19 mm/s of shift, and a p electron +1."]}, "run_times": {"this_property": ["r²SCAN single point with electric field gradients (9 atoms, 3,312 k-points): 20 s on 16 vCPUs (AMD EPYC).", "r²SCAN single point with electric field gradients (9 atoms, 1,800 k-points): 44 s on 4 vCPUs (AMD EPYC).", "r²SCAN single point (9 atoms, 686 k-points): 31 s on 4 vCPUs (AMD EPYC).", "Together these used 10 vCPU-minutes."]}}